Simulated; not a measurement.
{"formula": "Mn2Si", "space_group": "Pnma", "property": "a calculation that gave no result", "of": {"calculation": "magnetocrystalline anisotropy", "settings": {"functional": "r2SCAN", "self-consistent": false}}, "method": {"name": "magnetocrystalline anisotropy, for the crystal as relaxed in r²SCAN", "program": "dft"}, "notes": ["The remaining notes are on the crystal's structure and ground state.", "r²SCAN can give a metal moments that are too large, or that the real one lacks, and can choose the wrong order.", "r²SCAN's large moments on Mn made several metals' volumes over 5% too large in our tests."], "structure": {"cell": {"a": 5.061, "b": 3.921, "c": 7.485}, "sites": [["Mn", "4c", 0.0832, 0.25, 0.1885], ["Mn", "4c", 0.154, 0.25, 0.54], ["Si", "4c", 0.2038, 0.25, 0.8619]], "relaxed_in": "r²SCAN", "starting_structure": "a calculated one from the Open Quantum Materials Database"}, "ground_state": {"method": "r²SCAN", "program": "dft", "energy_above_hull_meV_per_atom": 78, "magnetic_order": "ferromagnetic"}, "notes_on_the_results": {"notes": ["The anisotropy is not settled, since the spins' response to spin–orbit coupling comes out unstable. An unstable response may be the method's fault, or the calculated collinear order may be no minimum."]}, "run_times": {"this_calculation": ["r²SCAN single point with force-theorem magnetic anisotropy, stopped by an error, 3 runs (12 atoms, 256 k-points, spin-polarised): 34 to 91 s each on 16 vCPUs, summing to 2.8 min."]}}